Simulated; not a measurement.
{"formula": "MgHgCd2Se4", "space_group": "I-42m", "property": "point defect", "of": {"defect": "Cd on Hg's site"}, "method": {"name": "HSE06 supercell at one k-point, with the atoms held where r²SCAN+rVV10 left them after a search in PBEsol, and corrected for its size", "program": "VASP 6.6.1, with our DFT code for the band gap and the permittivities, and pydefect 0.10.1 for the correction", "known_error": "This sort of defect wasn't checked systematically, but donors' levels deeper than 0.1 eV were 0.3 eV from measured ones on average, and anion vacancies' 0.5 eV."}, "notes": ["Charges from +2 to −2 were calculated, in a supercell of 48 atoms whose images lie 11.3 Å apart. There, at one k-point, VASP relaxed 13 defect structures with PBEsol, and then, with r²SCAN+rVV10, the best at each charge that the defect held. A relaxation stops, often at its first step in the second functional, once it is predicted to gain under 4 meV more in the first or 8 meV in the second, and that gain is counted. One that runs out of steps may have up to 50 meV left. The size correction (after Kumagai and Oba) uses a static permittivity of 10.7 to 11.7 by axis.", "An electron that might trap itself beside it wasn't sought. Only the nearest neighbours are listed, so longer bonds may be left out.", "The remaining notes are on the crystal's structure and ground state.", "Without spin–orbit coupling, a narrow gap in r²SCAN+rVV10 of a compound of Sb, Te, Hg or Tl can be too wide as well as too narrow.", "With spin–orbit coupling a gap in r²SCAN+rVV10 is usually too narrow, so it needn't be nearer the real one than the gap without."], "values": {"host_band_gap_eV": 1.61, "stable_charges": [0], "transition_levels": []}, "structure": {"cell": {"a": 6.058, "c": 12.169}, "sites": [["Mg", "2a", 0, 0, 0], ["Hg", "2b", 0, 0, 0.5], ["Cd", "4d", 0, 0.5, 0.25], ["Se", "8i", 0.2423, 0.2423, 0.1232]], "relaxed_in": "r²SCAN+rVV10", "starting_structure": "a calculated one from the Alexandria database"}, "ground_state": {"method": "r²SCAN+rVV10", "program": "our DFT code", "energy_above_hull_meV_per_atom": 18, "magnetic_order": "none"}, "notes_on_the_results": {"notes": ["VASP then ran HSE06 on one of the defect's structures and on the perfect cell, with the atoms held. Those are the states that were stable in r²SCAN or might become so, and the hybrid hasn't tested any other charge. The valence-band top is the perfect cell's highest level, moved by r²SCAN's step from its k-point to the true top, and the gap of 1.6 eV is HSE06's by our DFT code. These values leave out spin–orbit coupling, which narrows the ground state's gap by 0.10 eV.", "The defect is neutral at every Fermi level, with no level found in the gap. No positive state was found to be stable in the gap. No negative state was found to be stable in the gap.", "Counting from the valence-band top, the study from r²SCAN+rVV10's energies, in the same gap, has no level in the gap.", "At a charge of 0, it has 4 Se at 2.65 Å, where Hg had 4 Se at 2.67 Å."]}, "run_times": {"this_property": ["Our DFT code, r²SCAN single point, 2 runs (8 atoms): 10 s (75 k-points) and 16 s (200 k-points) on 4 vCPUs (Intel Xeon).", "Our DFT code, r²SCAN single point with band energies, 3 runs (8 atoms, 75 k-points): from 11 s (bands at 3 k-points) to 28 s (bands at 49 k-points) on 4 vCPUs (Intel Xeon), summing to 54 s.", "Our DFT code, HSE06 single point (8 atoms, 75 k-points): 32 s on 16 vCPUs (Intel Xeon).", "Our DFT code, r²SCAN DFPT Γ-point phonons, permittivity and Born charges with their ground state (8 atoms, 5×5×5 k-mesh, 10×10×10 k-mesh for the field's response in a reduced basis): 21 min on 16 vCPUs (Intel Xeon).", "pydefect, finite-size charge corrections, 14 runs: 2 to 4 s each on 4 vCPUs (AMD EPYC), summing to 32 s.", "Its runs, timed or not, include those on the perfect crystal, and the semilocal search for the defect's structures."]}}